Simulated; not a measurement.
{"property": "adsorption energy", "adsorbate": "SiH3", "adsorbate_name": "silyl radical", "adsorbate_formula": "H3Si", "surface": "bare anatase TiO₂(101)", "series": ["Adsorption of SiHx on bare anatase TiO₂(101), changing the number of H", "Adsorption of SiH3 on bare oxides, changing the oxide"], "definition": "The energy of the slab with one adsorbate, less those of the relaxed clean slab and the free adsorbate, so that a negative one means binding. It has no zero-point, thermal or spin–orbit term.", "method": "Plane-wave PAW DFT, with a dipole correction and Gaussian smearing of 0.01 eV, extrapolated to none. r²SCAN+rVV10 relaxed the slabs at a cutoff of 570 eV with the Γ point. rev-vdW-DF2, RPBE-D3 and HSE06-D3 are self-consistent single points on those structures, at 510 eV. D3 is the dftd3 library's, with zero damping for RPBE and Becke–Johnson damping for HSE06. The free adsorbate is in a box, at Γ. The DFT code's cutoffs are the middle of a smooth edge, and its single points have its search for lower electronic states. Its runs with the adsorbate are spin-polarised, with the total moment held. This state may have a partly filled band, so it and the clean slab also had single points with a Γ-centred 3×3 mesh, with a free moment, which ended at 0.1 μB. Those raise its energy in r²SCAN+rVV10 by 0.07 eV (3% of the first value), and give the values here. The structures were relaxed on the first mesh, from which the levels, moments and other properties come too. The lowest few structures were ranked again on the denser mesh, which gives the other relaxed structures' energies.", "slab": "The slab was cut from the bulk crystal, with 4 corrugated layers, of which the lowest is held. Its back is bare and relaxed. Its cell has 96 O and 48 Ti, and one adsorbate on one side, which is 0.86 per nm².", "search": "The learned potential PET-MAD with D3 proposed poses from 80 starts and 48 further moves. DFT took a few steps in 9 trials, and went on to relax 4. The search was for the whole molecule, and didn't look for its reactions, whose products may lie much lower. Starts were put in contact, so a barrier may lie between the gas and a structure here.", "known_errors": "Against 25 measured energies of small molecules on bare MgO, TiO₂ and ZnO, r²SCAN+rVV10 passed our check. It missed them by 0.12 eV on average (20% of their mean), always binding too strongly, and changes between like cases by 0.08 eV (23%). The other methods' errors in the energies were 9% in rev-vdW-DF2, 17% in RPBE-D3, 24% in HSE06-D3 and 19% in ωB97M-V. None of those adsorbates had Si, so this case counts as unchecked. In 76 adsorptions of molecules on silicon and, less often, its oxide and nitride, mostly weak ones, the mean differences from our values corrected to CCSD(T) were 8% (0.05 eV) for r²SCAN+rVV10, 10% for rev-vdW-DF2, 12% for ωB97M-V, 15% for RPBE-D3 and 17% for HSE06-D3. In 70 random cases, two searches that were at least as thorough as this one differed by over 0.05 eV in five (by up to 1.2 eV, or about 50%), and in a sixth only one of them found a minimum with the molecule whole. So a lower structure is missed in a few per cent or more. In 25 cases, 1.3 to 2 times the area moved the energy by 0.02 eV on average (1%), and 0.19 at most. In 27 cases on nine crystalline faces, a slab half as thick again moved it by 0.01 eV on average (1%) and 0.08 at most, but on rutile TiO₂(110) the thickness moved it by up to 0.3 eV (12%).", "doubts": ["Some of these results are doubtful; see the notes after them."], "adsorption_energy_eV": {"r²SCAN+rVV10": -2.63, "rev-vdW-DF2": -2.63, "RPBE-D3": -2.52, "HSE06-D3": null}, "why_null": {"HSE06-D3": "It was run only on the first mesh, which is too coarse for this state."}, "agreement": "The 3 functionals agree on the sign. They span 0.11 eV, or 4% of r²SCAN+rVV10's value.", "energy_from_the_free_adsorbate_on_the_first_mesh_which_is_too_coarse_eV": {"r²SCAN+rVV10": -2.7, "rev-vdW-DF2": -2.69, "RPBE-D3": -2.57, "HSE06-D3": -2.6}, "in_r²SCAN+rVV10": {"geometry": {"about": "A bond here is a distance within 0.4 Å of the sum of two covalent radii, or 0.3 Å with H.", "binding": "Its Si is bonded to 1 O of the surface.", "bonds_to_the_surface": {"adsorbate Si (which had bonds to 3 H) to surface O (which had bonds to 2 Ti)": {"ang": [1.66], "bond_index_ICOBI": [0.77]}}, "height_of_its_lowest_Si_over_the_outermost_O_ang": 1.58, "its_most_changed_bonds_free_and_adsorbed_ang": {"Si–H": [[1.482, 1.485], [1.482, 1.481], [1.482, 1.482]]}, "angles_free_and_adsorbed_deg": {"at its bonded Si": [[111.5, 111.5, 111.5], [109.3, 110.2, 110.6]]}, "largest_move_in_the_slab_but_for_H_ang": {"Ti": 0.22}, "shortest_distance_to_its_periodic_images_ang": 8.3}, "parts_of_the_energy_on_the_first_mesh_eV": {"straining_the_slab": 1.41, "straining_the_adsorbate": 0.0, "joining_the_two_in_those_shapes": -4.11}, "rVV10's_term_within_the_whole_eV": -0.18, "bader_charges_e": {"net_on_the_adsorbate's_atoms": 0.86, "at_its_closest_bonds_before_and_after": {"adsorbate Si (which had bonds to 3 H)": [2.07, 2.94], "surface O (which had bonds to 2 Ti)": [-1.04, -1.48]}}, "dipole_of_the_free_adsorbate_debye": 0.02, "shift_of_the_vacuum_level_on_adsorption_eV": -0.56, "moments_muB": {"free_adsorbate": 1.0, "clean_slab": 0.0, "slab_with_the_adsorbate": 1.0, "of_which_on_the_adsorbate_by_hirshfeld": 0.0, "largest_on_an_atom_of_the_slab": {"Ti": 0.06}}, "vibrations": {"about": "Harmonic and unscaled. The slab is fixed but for atoms bonded to the adsorbate (unless 6.5 or more times as heavy as their partner), so some modes are partly the slab's. The zero-point change is with all of it fixed. The adsorbed list has only modes with over 12% of their kinetic energy on the adsorbate, so it may lack the Si–O stretching against the surface, in which mostly the slab's lighter atom moves. Modes against the surface are rough, and those under 100 cm⁻¹ aren't listed.", "free_per_cm": [2242, 2241, 2203, 932, 931, 718], "adsorbed_per_cm": [2235, 2222, 2203, 976, 949, 948, 904, 736, 714, 348, 263, 238, 180], "change_of_zero_point_energy_on_adsorption_eV": 0.15}, "structure": {"about": "In Å, from the slab's nearest atom, with z along the outward normal.", "cell_ang": [[11.325, 0.0, 0.0], [0.0, 10.247, 0.0], [0.0, 0.0, 30.0]], "adsorbate": ["Si -0.27 0.62 1.51", "H 0.93 1.36 1.95", "H -0.55 -0.50 2.43", "H -1.43 1.55 1.47"], "nearest_atoms_of_the_slab": ["O 0.00 0.00 0.00", "O -1.83 1.55 -1.49", "O 0.05 3.00 -0.77", "Ti -1.86 3.52 -0.95", "O -3.70 -0.01 -0.09", "Ti 0.05 1.27 -1.71", "Ti 0.05 -1.68 -1.02", "O -3.73 3.01 -0.75", "O 1.92 1.54 -1.47", "Ti 1.95 3.53 -0.95", "O 3.81 -0.01 -0.08", "O -1.83 -2.11 -0.74", "Ti -3.73 1.17 -1.53"]}}, "orbital_levels_from_the_vacuum_eV": {"about": "A thin slab's edges differ from a thick crystal's, and may be those of either face. An empty level within 1.2 eV of the vacuum is left out.", "r²SCAN+rVV10": {"clean_slab_over_the_whole_zone": {"highest_filled": -7.73, "lowest_empty": -4.96}, "free_adsorbate": {"highest_filled": -5.62, "lowest_empty": -2.9}, "clean_slab_on_the_mesh": {"highest_filled": -7.85, "lowest_empty": -4.96}, "with_the_adsorbate_on_the_mesh": {"highest_filled": -4.55, "lowest_empty": -4.44, "shares_of_those_on_the_adsorbate": [0.0, 0.0]}}, "HSE06": {"clean_slab_over_the_whole_zone": {"highest_filled": -8.46, "lowest_empty": -4.55}, "free_adsorbate": {"highest_filled": -5.98, "lowest_empty": -2.91}, "clean_slab_on_the_mesh": {"highest_filled": -8.58, "lowest_empty": -4.55}, "with_the_adsorbate_on_the_mesh": {"highest_filled": -4.29, "lowest_empty": -3.99, "shares_of_those_on_the_adsorbate": [0.0, 0.0]}}}, "notes_on_the_results": {"doubts": ["In HSE06, the DFT code gave the warning gap_may_close for the slab with the adsorbate.", "Its unpaired spin is spread over the slab in r²SCAN+rVV10. A self-trapped state, which could be lower, above all in a hybrid, wasn't searched for.", "With the adsorbate the slab has little or no gap in r²SCAN+rVV10, so the energy may depend more than usual on the cell, the mesh and the functional."]}, "runs_below": "They are those on the slab with its adsorbate, and any that ran out of memory. The references' had like inputs, and are left out with their warnings. The first steps were stopped after six on purpose, which the DFT code can call a failure.", "run_times": ["search for poses with the learned potential PET-MAD-S 1.6.0 and D3 (148 atoms): 1,447 s on 16 vCPUs (AMD EPYC).", "r²SCAN+rVV10 first steps from several poses in the DFT code, 3 runs (148 atoms): 218 to 2,006 s each on 8 vCPUs (AMD EPYC, Intel Xeon).", "r²SCAN+rVV10 relaxation, 2 runs (148 atoms): 223 to 246 s each on 8 vCPUs (AMD EPYC).", "r²SCAN+rVV10 forces at displaced structures, for vibrations, in the DFT code (148 atoms): 2,292 s on 8 vCPUs (AMD EPYC).", "r²SCAN+rVV10 single point, 2 runs (148 atoms): 396 to 585 s each on 8 vCPUs (AMD EPYC, Intel Xeon).", "rev-vdW-DF2 and RPBE single points (148 atoms): 205 s on 8 vCPUs (AMD EPYC).", "run in the DFT code that needed more memory: 1,436 s on 8 vCPUs (Intel Xeon).", "HSE06 single point (148 atoms): 1,067 s on 16 vCPUs (Intel Xeon).", "r²SCAN+rVV10 single point, 2 runs (148 atoms): 302 to 507 s each on 32 vCPUs (AMD EPYC).", "rev-vdW-DF2 single point (148 atoms): 348 s on 32 vCPUs (AMD EPYC).", "RPBE single point (148 atoms): 871 s on 32 vCPUs (Intel Xeon)."]}